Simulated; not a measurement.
{"formula": "La2BiO2", "space_group": "I4/mmm", "property": "dilute substitutional solute", "of": {"solute": "Zr"}, "method": {"name": "r²SCAN supercell, relaxed in a fixed cell and corrected for its strain", "program": "dft", "known_error": "In pure non-magnetic metals, plain r²SCAN missed 22 measured heats of solution by 0.13 eV on average and up to 0.5, 32 changes of volume by 0.6 Å³ and up to 3.8, with transition metals' the worst, and 18 bindings with a vacancy by 0.07 eV and up to 0.2, and all three heats at saturation were 0.3 to 0.7 eV too high; no compound was checked."}, "notes": ["One atom of Zr took the place of one of La or Bi or O in a supercell of 50 atoms that repeats every 9.6 Å, and the atoms were relaxed in the fixed cell. Each of three unlike sites was calculated.", "No site between the atoms was calculated. Each relaxation kept its starting symmetry, so a lower form with less would have been missed. Zero-point motion and the entropy of vibrations are left out.", "The values leave out spin–orbit coupling."], "caution": "Some of these results are doubtful; see the notes after them.", "structure": {"cell": {"a": 4.077, "c": 14.239}, "sites": [["La", "4e", 0, 0, 0.3353], ["Bi", "2a", 0, 0, 0], ["O", "4d", 0, 0.5, 0.25]], "relaxed_in": "r²SCAN", "starting_structure": "a calculated one from the Materials Project"}, "values": {"heat_of_solution_from_its_element_eV": null, "heat_of_solution_at_saturation_eV": null, "change_of_volume_Å3_per_solute_atom": null}, "ground_state": {"method": "r²SCAN", "program": "dft", "energy_above_hull_meV_per_atom": 0, "magnetic_order": "none"}, "notes_on_the_results": {"notes": ["With the Zr on La, a check fails. The electrons or holes that it frees crowd the bands of so small a supercell, which can make its energy far too high. So the numbers below are only as calculated, and none counts as a value.", "Its heat of solution on La is −2.58 eV, counted from ω-Zr (space group P6/mmm, lower in r²SCAN than its usual form), so dissolving it gives off heat. That is for the growth of the host that favours the solute most, with a chemical potential, counted from the element at 0 K, of −3.55 eV for La, in equilibrium with elemental Bi and solid La₂O₃ from the Materials Project. It would be 1.82 eV on Bi and 3.87 eV on O, in the growth that favours each. So those differences aren't site preferences. In a growth in which the host is poorest in La, the Zr prefers the site of La to that of Bi by 5.92 eV. In a growth in which the host is poorest in Bi, the Zr prefers the site of La to that of Bi by 1.96 eV. In a growth in which the host is poorest in O, the Zr prefers the site of La to that of Bi by 1.96 eV. At saturation the heat on La is 0.19 eV, with chemical potentials, counted from the elements at 0 K, of −1.84 eV for Zr and −2.62 eV for La, in equilibrium with elemental Bi, solid LaBi from the Materials Project and solid La₂Zr₂O₇ from the Materials Project. The higher that is, the less dissolves.", "Relaxing moves the nearest atoms: 4 O by 0.12 Å inwards on average. By the cell's stress and the host's bulk modulus, each atom of Zr would shrink the crystal by 11.8 Å³, or 50% of a mean atom's volume. For the fixed cell's strain, 0.02 eV has been taken off its energy there. The Zr has next to no moment.", "With the Zr on O, a check fails. The electrons or holes that it frees crowd the bands of so small a supercell, which can make its energy far too high. That bears on no value, but does on any figure above for that site or pair."]}, "run_times": {"this_property": ["Choice of a supercell: 3 s on 16 vCPUs (AMD EPYC).", "r²SCAN single point, 3 runs (5 atoms, 1,280 k-points): 21 to 27 s each on 4 vCPUs (AMD EPYC), summing to 75 s.", "r²SCAN single point, 9 runs (50 atoms): from 73 s (18 k-points, spin-polarised) to 3.7 min (128 k-points) on 16 vCPUs (AMD EPYC), summing to 23 min.", "r²SCAN relaxation in a fixed cell, 6 runs (50 atoms, 18 k-points): from 54 s (5 steps) to 2.8 min (15 steps) on 16 vCPUs (AMD EPYC), summing to 10 min.", "Together these used 8.9 vCPU-hours.", "Its runs, timed or not, include those on the perfect crystal, but not any shared ones behind its elements' energies and its competing phases."]}}